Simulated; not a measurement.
{"formula": "AcSbOSe2", "space_group": "P4/nmm", "property": "spin–orbit splittings at the band edges", "method": {"name": "r²SCAN with spin–orbit coupling", "program": "dft", "known_error": "In our tests on 11 semiconductors with no atom heavier than tellurium, r²SCAN's split-off energies were typically 5% under the measured ones (in Carrier and Wei, arXiv:cond-mat/0403409), while its gaps are usually too narrow, and its spin splittings have had only one test against measurement (Sakano et al., arXiv:1205.3005)."}, "notes": ["The bands, and so the gap, were made self-consistent with spin–orbit coupling, with no atom moved.", "The remaining notes are on the crystal's structure and ground state.", "With spin–orbit coupling a gap in r²SCAN+rVV10 is usually too narrow, so it needn't be nearer the real one than the gap without."], "caution": "The crystal's structure or ground state is in some doubt; see the notes after the results.", "values": {"r²SCAN_gap_without_the_coupling_eV": 0.13, "r²SCAN_gap_with_the_coupling_eV": 0.0}, "structure": {"origin_choice": 2, "cell": {"a": 4.153, "c": 14.542}, "sites": [["Ac", "2c", 0.25, 0.25, 0.0905], ["Sb", "2c", 0.25, 0.25, 0.6279], ["O", "2a", 0.75, 0.25, 0], ["Se", "2c", 0.25, 0.25, 0.3911], ["Se", "2c", 0.25, 0.25, 0.8015]], "relaxed_in": "r²SCAN+rVV10", "starting_structure": "a calculated one from the Alexandria database"}, "ground_state": {"method": "r²SCAN+rVV10", "program": "dft", "energy_above_hull_meV_per_atom": 0, "magnetic_order": "none"}, "notes_on_the_results": {"notes": ["With the coupling any gap is under 0.05 eV in this functional, so there are no band edges to tell of.", "HSE06 with the coupling keeps a gap, of 0.12 eV.", "The remaining notes are on the crystal's structure and ground state.", "In r²SCAN+rVV10, a gap as narrow as this crystal's is often half the real one, or less."]}, "run_times": {"this_property": ["r²SCAN single point, 2 runs (10 atoms): 13 s (32 k-points) and 36 s (243 k-points) on 4 vCPUs (Intel Xeon).", "r²SCAN single point with band energies (10 atoms, 128 k-points, bands at 79 k-points): 13 s on 16 vCPUs (AMD EPYC).", "r²SCAN single point with band energies, 5 runs (10 atoms, 128 k-points): from 31 s (bands at 8 k-points) to 46 s (bands at 33 k-points) on 4 vCPUs (Intel Xeon), summing to 3.1 min.", "r²SCAN+SOC single point with band energies (10 atoms, 64 k-points, with a search for the band edges over many further k-points): 7.7 min on 16 vCPUs (Intel Xeon).", "Together these used 2.4 vCPU-hours."]}}